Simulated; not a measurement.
{"formula": "Sr2MnInTe5", "space_group": "Cmc2_1", "property": "electric field gradients and quadrupole couplings", "method": {"name": "r²SCAN+rVV10", "program": "dft", "known_error": "In our tests on 74 crystals, none a known magnet or with a U, 83 quadrupole couplings lay typically 10% from the measured ones, but small ones can be far off, and in four salts with nearly degenerate d orbitals Fe's Mössbauer splittings were mostly 1.6 to 3 times too large."}, "notes": ["The gradients are for atoms at rest. Vzz is the tensor's principal value of largest size. A coupling is the size of eQVzz/h, for the isotope's tabulated quadrupole moment Q (Stone, IAEA, INDC(NDS)-0833, 2021). A site's number counts its element's sites in the structure's order.", "Spin–orbit coupling is left out, which can move the gradients at and beside In and Te. In our tests it moved some heavy elements' by next to nothing, and Bi's in Bi₂Se₃ by over half.", "The gradients are those of the magnetic state, whose order, uneven filling of the orbitals or slight distortion can give a site a gradient or an asymmetry that the structure's symmetry forbids. Where it makes a site's atoms differ, the largest is given. An NQR line leaves out the hyperfine field of that order, which would split it.", "The remaining notes are on the crystal's structure and ground state.", "r²SCAN+rVV10 can give a metal moments that are too large, or that the real one lacks, and can choose the wrong order."], "caution": "Some of these results are doubtful; see the notes after them.", "structure": {"cell": {"a": 4.342, "b": 20.203, "c": 13.694}, "sites": [["Sr", "4a", 0, 0.102, 0], ["Sr", "4a", 0, 0.1243, 0.3524], ["Mn", "4a", 0, 0.2365, 0.6144], ["In", "4a", 0, 0.4261, 0.2063], ["Te", "4a", 0, 0.0558, 0.5837], ["Te", "4a", 0, 0.2684, 0.9795], ["Te", "4a", 0, 0.2881, 0.2426], ["Te", "4a", 0, 0.3687, 0.6687], ["Te", "4a", 0, 0.4923, 0.38]], "relaxed_in": "r²SCAN+rVV10", "starting_structure": "a calculated one from the Alexandria database"}, "values": {"sites": {"Sr1": {"Vzz_1e21_V_per_m2": 3.57, "asymmetry": 0.83, "isotope": "87Sr", "quadrupole_coupling_size_MHz": 26.4, "highest_NQR_line_MHz": 4.13}, "Sr2": {"Vzz_1e21_V_per_m2": 2.17, "asymmetry": 0.65, "isotope": "87Sr", "quadrupole_coupling_size_MHz": 16.0, "highest_NQR_line_MHz": 2.58}, "Mn": {"Vzz_1e21_V_per_m2": 1.65, "asymmetry": 0.08, "isotope": "55Mn", "quadrupole_coupling_size_MHz": 13.2, "highest_NQR_line_MHz": 3.95}, "In": {"Vzz_1e21_V_per_m2": -5.95, "asymmetry": 0.93, "Vzz_axis": "towards a neighbouring Te", "isotope": "115In", "quadrupole_coupling_size_MHz": 111, "highest_NQR_line_MHz": 17.1}, "Te1": {"Vzz_1e21_V_per_m2": -32.5, "asymmetry": 0.5}, "Te2": {"Vzz_1e21_V_per_m2": -23.9, "asymmetry": 0.51}, "Te3": {"Vzz_1e21_V_per_m2": 8.62, "asymmetry": 0.21}, "Te4": {"Vzz_1e21_V_per_m2": 9.93, "asymmetry": 0.95}, "Te5": {"Vzz_1e21_V_per_m2": 37.0, "asymmetry": 0.22}}}, "ground_state": {"method": "r²SCAN+rVV10", "program": "dft", "energy_above_hull_meV_per_atom": 80, "magnetic_order": "ferromagnetic", "kind_of_order_is_decided_in_this_method": false}, "notes_on_the_results": {"notes": ["By Löwdin's projections, In's p orbital along the axis of Vzz holds 0.63 electrons, and the two across it 0.58 each on average. These counts move charge from anions to cations, so they compare only between sites with like neighbours, and to about 0.03 electron. In our tests an imbalance of under 0.2 electron followed the gradient poorly.", "At Sr1, Sr2, Mn, Te1, Te2, Te3, Te4 and Te5, a coarser mesh of k-points may change the gradient by up to a quarter, or by 0.04 × 10²¹ V/m² where it is small.", "Where the asymmetry is near 1, Vzz's sign and axis say little.", "The remaining notes are on the crystal's structure and ground state.", "The magnetic order is undecided, since the lowest states are too close to rank with confidence."]}, "run_times": {"this_property": ["r²SCAN+rVV10 single point with electric field gradients, 2 runs (18 atoms, spin-polarised): 2.0 min (144 k-points) and 4.3 min (432 k-points) on 16 vCPUs (AMD EPYC).", "r²SCAN+rVV10 single point (18 atoms, 144 k-points, spin-polarised): 2.1 min on 16 vCPUs (AMD EPYC).", "Together these used 2.3 vCPU-hours."]}}